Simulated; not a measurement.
{"material": "amorphous In₅₃Sn₃₄Ga₁₃ oxide", "nominal_atomic_percent": {"Ga": 4.87, "In": 19.85, "O": 62.55, "Sn": 12.73}, "how_its_cells_were_made": "The learned potential PET-MAD-S 1.6 cooled 6 melts of about 98 atoms (starting temperature 3600 to 4200 K) at 80 to 240 K/ps, with its pressure corrected to DFT's, to 45% of their starting temperature, and then to 300 K in a few ps. VASP, in r²SCAN+rVV10 without spin, then relaxed each glass's atoms and volume at 0 K. Springs kept the hot anions from pairing. So fast a quench leaves more disorder than a real glass has, and the composition may really crystallise or unmix.", "cell": "Number 1 of 6. One cell's values scatter about the glass's.", "atoms_in_the_cell": {"Ga": 5, "In": 19, "O": 60, "Sn": 12}, "structure": {"method": "A learned potential's quench, last relaxed in r²SCAN+rVV10 by our DFT code.", "cubic_cell_side_angstrom": 10.708, "positions_angstrom": {"Ga": [[4.05, 7.93, 3.89], [0.7, 2.09, 10.14], [6.87, 9.04, 4.41], [6.57, 6.03, 3.98], [3.77, 0.25, 9.56]], "In": [[4.52, 0.66, 4.07], [5.84, 3.33, 5.29], [6.82, 6.03, 7.51], [8.17, 1.16, 9.83], [3.63, 2.33, 1.61], [5.2, 9.51, 1.15], [9.05, 4.52, 9.6], [0.41, 0.47, 7.74], [1.71, 5.21, 10.35], [5.84, 0.52, 7.17], [1.46, 2.22, 4.68], [10.16, 9.19, 10.59], [1.8, 5.13, 3.3], [3.73, 5.47, 6.38], [0.37, 7.46, 7.43], [7.03, 3.19, 2.07], [3.19, 2.26, 7.5], [7.32, 7.41, 10.48], [5.75, 3.66, 9.3]], "O": [[1.15, 9.35, 6.3], [5.44, 4.28, 7.3], [3.88, 5.25, 9.87], [5.26, 2.46, 3.21], [1.81, 1.22, 6.41], [6.23, 5.2, 2.36], [2.65, 1.12, 3.24], [0.05, 0.75, 3.97], [2.38, 4.23, 7.52], [1.38, 9.55, 0.67], [5.29, 3.5, 0.63], [0.38, 5.88, 5.94], [8.54, 4.4, 1.03], [4.23, 0.63, 0.64], [2.83, 4.29, 1.53], [2.56, 3.96, 4.75], [10.43, 3.08, 5.6], [10.18, 0.64, 9.77], [6.14, 10.32, 3.13], [8.25, 1.72, 3.29], [4.38, 9.22, 9.93], [2.4, 7.16, 10.67], [9.81, 10.48, 1.5], [7.43, 6.48, 5.63], [10.18, 9.11, 8.51], [2.14, 1.16, 9.16], [9.31, 7.24, 0.43], [3.35, 6.55, 2.68], [8.47, 6.53, 3.44], [3.94, 10.34, 7.66], [9.52, 8.16, 6.03], [4.85, 7.0, 7.61], [7.27, 9.3, 0.81], [7.88, 3.94, 4.59], [7.13, 1.85, 6.14], [8.58, 9.5, 3.82], [9.48, 0.21, 6.28], [8.98, 4.84, 7.21], [3.59, 9.07, 2.41], [5.87, 7.72, 3.66], [0.95, 9.02, 3.27], [4.52, 1.76, 5.88], [5.29, 7.16, 0.42], [0.21, 3.86, 10.64], [3.07, 7.23, 5.34], [4.84, 1.76, 8.76], [1.44, 1.78, 1.11], [4.19, 9.53, 4.99], [0.26, 5.75, 8.79], [7.36, 10.57, 8.5], [0.06, 2.62, 8.33], [5.08, 5.19, 4.8], [7.07, 5.48, 9.56], [10.42, 4.76, 3.51], [0.8, 6.36, 1.78], [6.76, 9.53, 6.14], [7.74, 2.98, 9.12], [7.28, 1.38, 0.93], [7.71, 7.75, 8.44], [2.39, 7.76, 8.05]], "Sn": [[4.59, 5.38, 1.22], [10.4, 9.58, 4.83], [8.8, 2.04, 5.15], [2.04, 7.98, 1.74], [8.37, 9.26, 7.35], [1.0, 0.18, 2.21], [9.56, 5.81, 1.96], [3.95, 7.34, 9.38], [7.99, 0.01, 2.24], [3.12, 8.91, 6.56], [0.32, 4.27, 7.25], [9.18, 5.47, 5.14]]}}, "density": {"method": "The volume that VASP's r²SCAN+rVV10 gave after the learned potential's quench.", "known_error": "It was 4% from the measured density (root mean square) in 45 oxide glasses and dense films.", "g_per_cm3": 6.65}, "thermal_conductivity": {"method": "Calculated by the harmonic theory of Allen and Feldman, in r²SCAN+rVV10 without spin, by our plane-wave PAW DFT code. That relaxed the cell's atoms again at its volume, to 0.003 eV/Å, and found its force constants by perturbation theory, at 500 eV and Γ. They were interpolated to 4×4×4 wavevectors, with the long-ranged forces of the Born charges. A mode's diffusivity sums its couplings to the others by the heat flux, and we gave that sum's delta function a Gaussian's standard deviation of 1.1 meV, which is four spacings of the lower half of the modes. The modes have Bose–Einstein statistics, and the structure is frozen at every temperature. Anharmonicity, the long free paths of sound waves, any electrons' heat and a film's interfaces are left out.", "known_error": "It usually reads low, and it failed its check on films. For about 55 bulk oxide glasses at room temperature, it gave a median 0.8 of the measured value, and 0.65 to 1.1 for eight in ten. About a quarter of those were measured as diffusivities, which we multiplied by our own heat capacities. For 19 oxide and nitride films the median was 0.8 too, but that range was 0.5 to 1.6, and it predicted the changes between one laboratory's films no better than assuming none. In–Zn and In–Ga–Zn oxides read 0.45 to 0.75, and no oxide of Hf or Zr could be checked. Other temperatures are nearly unchecked, and the cold values can be much lower still, as Si₃N₄'s was at 100 K.", "at_300_k_w_per_m_k": 0.815, "along_x_y_and_z_at_300_k_w_per_m_k": [0.829, 0.795, 0.819], "by_temperature_w_per_m_k": {"100 K": 0.444, "150 K": 0.59, "200 K": 0.694, "250 K": 0.765, "300 K": 0.815, "400 K": 0.874, "500 K": 0.907, "600 K": 0.926}}, "dielectric_response": {"method": "Perturbation theory in r²SCAN+rVV10 by our DFT code, on a shifted 2×2×2 mesh, with the ions' part from the harmonic modes at Γ. One soft mode can dominate that part in a cell.", "known_error": "These weren't themselves checked against measurements. In 356 oxide cells both constants were a median 2% above those of a method in VASP, whose static constant erred by about 25% against measured oxides. That one was 1.6 to 1.8 times too high for five of nine films with much La or Zr, and only 0.4 to 0.6 of the four highest measured constants, those of Nb₂O₅, SrTa₂O₆, LaLuO₃ and a bismuth borate.", "electronic_dielectric_constant": 4.38, "static_dielectric_constant": 15.6, "mean_born_charges_e": {"Ga": 3.11, "In": 3.32, "O": -2.12, "Sn": 4.03}}, "notes_on_the_results": {"remarks": ["1 of the 6 melts showed Bragg peaks at first, and ended amorphous only when cooled again, faster."]}, "run_times": ["r²SCAN+rVV10 relaxation, perturbation theory with a field and Allen–Feldman sums in our DFT code (96 atoms): 594 s on 16 vCPUs (AMD EPYC)."]}